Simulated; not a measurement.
{"formula": "BaMoON2", "space_group": "C222_1", "property": "band gap under pressure", "method": {"name": "r²SCAN, from cells of slightly less and more volume with the shape and atoms relaxed, at 0 K", "program": "dft", "known_error": "In our tests of r²SCAN on nine mostly stiff crystals without moments, the gap's dE/d ln V was on average 1.0 eV from the measured one and its dE/dP 7 meV per GPa, though a soft crystal's error per GPa can be many times that."}, "notes": ["The remaining notes are on the crystal's structure and ground state.", "The gap in r²SCAN is typically 20 to 30% too narrow, by our tests."], "structure": {"cell": {"a": 5.992, "b": 10.04, "c": 14.326}, "sites": [["Ba", "4b", 0, 0.0014, 0.25], ["Ba", "8c", 0.0352, 0.3357, 0.396], ["Mo", "4a", 0.9272, 0, 0], ["Mo", "8c", 0.0476, 0.3251, 0.6452], ["O", "4b", 0, 0.5289, 0.25], ["O", "8c", 0.228, 0.2495, 0.7445], ["N", "8c", 0.0059, 0.1667, 0.581], ["N", "8c", 0.2416, 0.4214, 0.9179], ["N", "8c", 0.2457, 0.0904, 0.0817]], "relaxed_in": "r²SCAN", "starting_structure": "a guess, made by putting other elements into another crystal's structure, and relaxing or resizing it with learned potentials"}, "values": {"gap_slope_with_pressure_meV_per_GPa": -23.5, "gap_slope_with_log_volume_eV": 2.66, "least_direct_gap_slope_with_log_volume_eV": 2.66, "hydrostatic_bulk_modulus_GPa": 113}, "ground_state": {"method": "r²SCAN", "program": "dft", "energy_above_hull_meV_per_atom": 0, "band_gap_eV": 1.22, "magnetic_order": "none"}, "notes_on_the_results": {"notes": ["With 2% less and more volume (steps of 0.02 in ln V), and the shape and atoms relaxed, the pressure changes by +2.44 and −2.09 GPa, which is a bulk modulus of 113 GPa. Each 1% of volume changes a by 0.48%, b by 0.22% and c by 0.29%.", "The r²SCAN gap changes by −54 meV when squeezed and by +53 meV when stretched, so dE/d ln V is 2.66 eV and dE/dP is −23.5 meV per GPa.", "The gap stays direct, so the least direct gap has nearly the same slope."]}, "run_times": {"this_property": ["r²SCAN relaxation in a fixed cell, 8 runs (30 atoms, 96 k-points): from 46 s (6 steps) to 2.4 min (8 steps) on 16 vCPUs (Intel Xeon), summing to 11 min.", "r²SCAN single point with band energies, 3 runs (30 atoms, 24 k-points, bands at 38 k-points): 20 to 35 s each on 16 vCPUs (Intel Xeon), summing to 79 s.", "Together these used 3.3 vCPU-hours."]}}